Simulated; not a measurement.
{"formula": "CaIrTeO6", "space_group": "P-31c", "property": "refractive index and optical absorption", "method": {"name": "r²SCAN by independent particles, moved to HSE06's gap, without excitons, local fields, phonons or spin–orbit coupling", "program": "The DFT code (and the DFT code for the ground state's spin–orbit coupling)", "known_error": "We have no test on magnets, and in our tests on 54 other crystals with direct gaps over 1.2 eV, it missed the refractive index measured below the gap by 3% on average."}, "notes": ["Spin–orbit coupling, which is left out, may change the gap and this spectrum.", "The onsets share the error of HSE06's gap. In our one test on a magnet of a 4d or 5d metal HSE06's gap was about 2 eV wider than the measured one, and in 44 magnetic insulators of 3d metals it missed by 0.7 eV on average.", "Coordinates of k are in the reciprocal axes of the conventional cell.", "The remaining notes are on the crystal's structure and ground state.", "The magnetic orders were compared without spin–orbit coupling, which is strong on Ir, and can change which is lowest.", "r²SCAN can choose the wrong magnetic order, or give one to a crystal that really has none."], "caution": "Some of these results are doubtful; see the notes after them.", "values": {"refractive_index_at_long_wavelengths": 2.29, "electronic_permittivity": 5.29, "refractive_index_at_589_nm": 2.31, "refractive_index_at_589_nm_by_polarisation": {"across c": 2.5, "along c": 2.2}, "birefringence_at_long_wavelengths": 0.576, "birefringence_at_589_nm": 1.624, "abbe_number": null, "onset_of_direct_absorption_at_1_per_μm_eV": 1.76, "onset_above_band_gap_eV": 0.09, "onset_of_direct_absorption_at_10_per_μm_eV": 1.8, "direct_absorption_at_589_nm_per_μm": 14, "efficiency_of_an_ideal_solar_cell_0.5_μm_thick_by_direct_absorption_percent": 22.8}, "structure": {"cell": {"a": 5.228, "c": 9.957}, "sites": [["Ca", "2b", 0, 0, 0], ["Ir", "2c", "1/3", "2/3", 0.25], ["Te", "2d", "2/3", "1/3", 0.25], ["O", "12i", 0.0069, 0.3674, 0.6434]], "relaxed_in": "r²SCAN", "starting_structure": "a calculated one from the Alexandria database"}, "ground_state": {"method": "r²SCAN", "program": "The DFT code, and the DFT code for spin–orbit coupling, in r²SCAN's locally collinear form", "energy_above_hull_meV_per_atom": 33, "magnetic_order": "antiferromagnetic", "kind_of_order_is_decided_in_this_method": false}, "notes_on_the_results": {"notes": ["Every transition is moved up by 1.32 eV, which makes the least direct gap 1.76 eV, as in HSE06. The band gap in HSE06 is 1.67 eV, and without phonons nothing is absorbed between the two.", "The transition across r²SCAN's least direct gap, at a point near k = (0.51, −0.26, 0.42), is weak: its Kane energy 2|p|²/m is 0.05 eV, as a mean over polarisations (0.07 across c and 0.00 along c). No transition at that point up to 3.0 eV higher has a mean Kane energy of 1 eV. But absorption is strong just above that gap, so the transition across the least direct gap doesn't describe the edge.", "Some polarisation reaches 1 per μm at 1.76 eV, and at 2.00 eV all of them do, a spread of 0.24 eV. By axis, it is first reached at 1.76 eV across c and 2.00 eV along c.", "Up to 9 eV, the mean ε₂, smoothed, has peaks of 6.0 at 2.0 eV, 3.6 at 4.5 eV and 6.1 at 8.3 eV.", "Light of 589 nm lies above the direct gap, so the index there is the real part of a complex one, which we haven't tested and which can change fast with the wavelength. The mean index doesn't rise from 656 nm to 486, where it is 2.92 and 1.35, so it has no Abbe number.", "The mean indices, the absorption, its onsets and the efficiency are from n and k averaged over the three principal polarisations, whose permittivities are the eigenvalues of the complex tensor. The electronic permittivity is the mean of those eigenvalues in the static limit, and so needn't be the mean index squared. At 589 nm the three polarisations have indices of 1.55, 2.22 and 3.18, and coefficients 4πk/λ of 8.1, 5.5 and 29 per μm. The calculated state has less symmetry than the space group, so the principal polarisations aren't those that the space group singles out, and this spectrum is that of one domain. A figure across c is from ε averaged over that plane. The onsets that are given for single polarisations are for linear ones, which needn't be these. Where the polarisations differ much, a real film or powder can be far from their mean, depending on its grains' size and orientation.", "Sunlight (AM1.5G) offers 23.3 mA/cm² above the band gap of 1.67 eV, of which a film 500 nm thick on a mirror, with no reflection at its front, absorbs 18.1 by direct transitions. With only the radiative loss of a perfect absorber with that gap, a film's efficiency would be 22.8%. That is as uncertain as the absorption near the edge.", "The shift exceeds the gap that it corrects, so the strength of the absorption near the edge is uncertain. Where that absorption is strong, the index is uncertain too, even at long wavelengths. In a magnet one shift for all transitions is crude, and those within an ion's own shell, which colour many such crystals, are missing. Its magnetic order, with its orbitals, has less symmetry than the given structure, and so adds to any difference between polarisations. Domains, or warmth, would average that part out. If p, d or f levels of Ir and Te form a band edge, spin–orbit coupling mixes them, which can brighten a weak or forbidden transition, though not one that parity forbids, and can shrink the spread between polarisations.", "The order of its spins splits polarisations that the given structure makes alike, so the spread of the onsets is unsure, and the birefringence may owe something to that order.", "HSE06 can hold up moments and open a false gap in a compound of a 4d or 5d metal that is really a metal, as many ruthenates and molybdates are.", "The remaining notes are on the crystal's structure and ground state.", "The magnetic order is undecided, since the lowest states are too close to rank with confidence.", "The gap depends on the order: in r²SCAN and on the same k-points, another state, with a net moment of 1.0 μB per formula unit, has a gap that is 0.12 eV narrower.", "A distortion to a lower symmetry strains the crystal by up to 1.3% and shifts atoms by up to 0.05 Å, which is averaged out in the structure that is given.", "Without a U, the gap in r²SCAN of a compound with moments on an open d shell can be several times too narrow.", "Spin–orbit coupling takes the ground state's largest spin moment from 0.46 to 0.30 μB.", "The two runs' gaps are 0.38 eV with the coupling and 0.39 eV without it. The gap with the coupling is given as it stands, so its difference from the ground state's own gap includes the change of PAW data. The spins' common axis was held where it started, and another may be lower in energy.", "With spin–orbit coupling, Ir's spin density can point many ways within each atom, and r²SCAN has no unique form for that. The run with it takes the locally collinear form, which follows the spin's direction at each point. The gap and Ir's spin can depend strongly on that choice, and on the code. The projected form, which is the DFT code's default and takes only the spin along one axis, tends to give narrower gaps, and the multicollinear form wider ones. None is known to be the most accurate."]}, "run_times": {"this_property": ["HSE06 single point with band energies (18 atoms, 32 k-points, bands at 5 k-points, spin-polarised): 99 s on 16 vCPUs (AMD EPYC).", "r²SCAN single point with independent-particle optics, 2 runs (18 atoms, 180 k-points, spin-polarised): 59 s (1 k-point for the optics, 41 empty bands) and 11 min (72 empty bands) on 16 vCPUs (AMD EPYC).", "Together these used 3.7 vCPU-hours."]}}